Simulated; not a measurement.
{"formula": "Rb3RhO3", "space_group": "Cmcm", "property": "effective masses", "method": {"name": "r²SCAN without spin–orbit coupling or phonons, as the bare bands' conductivity masses, averaged over each edge's carriers at 300 K", "program": "The DFT code and BoltzTraP2 26.3.1"}, "notes": ["A carrier's mass is the harmonic mean over directions.", "The distance to the next band is the least at one k-point, among the states within 0.1 eV of the edge.", "Coordinates of k are in the reciprocal axes of the conventional cell.", "The remaining notes are on the crystal's structure and ground state.", "In our tests on compounds of Rh, Ir, Pd, Pt or Au with oxygen or a halogen, the gap in r²SCAN was typically 30 to 50% narrower than HSE06's, which may itself be too wide."], "caution": "Some of these results are doubtful; see the notes after them.", "values": {"electron_mass_mₑ": 3.3, "electron_masses_by_direction_mₑ": {"along a": 1.3, "along b": 11, "along c": 25}, "electron_density_of_states_mass_mₑ": 11, "effective_density_of_conduction_states_at_300_K_per_cm3": 8.7e+20, "conduction_bottom_at": "near k = (0.5, 0.5, 0.43)", "distance_to_the_next_conduction_band_eV": 0.0, "hole_mass_mₑ": 7.2, "hole_masses_by_direction_mₑ": {"along c": 2.9, "along a": 22, "along b": 34}, "hole_density_of_states_mass_mₑ": 8.2, "effective_density_of_valence_states_at_300_K_per_cm3": 5.9e+20, "valence_top_at": "Γ", "distance_to_the_next_valence_band_eV": 0.0}, "structure": {"cell": {"a": 9.262, "b": 11.507, "c": 5.792}, "sites": [["Rb", "4c", 0, 0.1089, 0.25], ["Rb", "8g", 0.1965, 0.3851, 0.25], ["Rh", "4c", 0, 0.7056, 0.25], ["O", "4c", 0, 0.8659, 0.25], ["O", "8g", 0.175, 0.6307, 0.25]], "relaxed_in": "r²SCAN", "starting_structure": "a calculated one from the Alexandria database"}, "ground_state": {"method": "r²SCAN", "program": "dft", "energy_above_hull_meV_per_atom": 0, "magnetic_order": "none"}, "notes_on_the_results": {"notes": ["The gap of these bands, 1.11 eV, is well under HSE06's with spin–orbit coupling, 2.53, but HSE06 can overstate the gaps of such compounds, so either may be the nearer."], "on_the_method": {"known_error": "We have no test on bands as narrow as its electrons' and holes', whose masses depend strongly on the functional, and whose real carriers often hop as small polarons."}}, "run_times": {"this_property": ["r²SCAN single point with band energies, 2 runs (14 atoms, 36 k-points): 8 s (bands at 1 k-point) and 18 s (bands at 39 k-points) on 4 vCPUs (Intel Xeon).", "r²SCAN single point with band energies, 4 runs (14 atoms, 36 k-points): from 10 s (bands at 259 k-points) to 14 s (bands at 241 k-points) on 16 vCPUs, summing to 48 s.", "BoltzTraP2, band interpolation and Boltzmann transport (14 atoms, 8 bands, 499 irreducible k-points): 8 s on 4 vCPUs (AMD EPYC).", "Together these used 15 vCPU-minutes."]}}